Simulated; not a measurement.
{"formula": "MgAu8Sn2", "space_group": "Immm", "property": "Mössbauer parameters", "of": {"nucleus": "197Au"}, "method": {"name": "r²SCAN", "program": "dft", "known_error": "Those of linear gold(I) were 11 to 38% too small, and those of square-planar gold(III) up to 1.9 mm/s off, most of all where the measured one is near zero."}, "notes": ["Spin–orbit coupling is left out, which can move the gradients at and beside Au and Sn. In our tests it moved some heavy elements' by next to nothing, and Bi's in Bi₂Se₃ by over half."], "caution": "Some of these results are doubtful; see the notes after them.", "structure": {"cell": {"a": 4.07, "b": 8.527, "c": 12.214}, "sites": [["Mg", "2a", 0, 0, 0], ["Au", "4h", 0, 0.2638, 0.5], ["Au", "4j", 0.5, 0, 0.1716], ["Au", "8l", 0, 0.2496, 0.1616], ["Sn", "4i", 0, 0, 0.3522]], "relaxed_in": "r²SCAN", "starting_structure": "a calculated one from the Alexandria database"}, "values": {"sites": {"Au1": {"isomer_shift_mm_per_s": null, "quadrupole_splitting_mm_per_s": 0.86, "Vzz_1e21_V_per_m2": 7.48, "asymmetry": 0.74, "Vzz_axis": "along b"}, "Au2": {"isomer_shift_mm_per_s": null, "quadrupole_splitting_mm_per_s": -1.1, "Vzz_1e21_V_per_m2": -10.0, "asymmetry": 0.46, "Vzz_axis": "along b"}, "Au3": {"isomer_shift_mm_per_s": null, "quadrupole_splitting_mm_per_s": 0.9, "Vzz_1e21_V_per_m2": 8.44, "asymmetry": 0.02, "Vzz_axis": "at 71° to its shortest bond (to Au)"}}}, "ground_state": {"method": "r²SCAN", "program": "dft", "energy_above_hull_meV_per_atom": 43, "magnetic_order": "none"}, "notes_on_the_results": {"notes": ["The parameters are for atoms at rest. Velocities are for the γ ray of 77.3 keV. The splitting has the sign of eQVzz, for the ground level's tabulated quadrupole moment Q of +547 mb (Stone, IAEA, INDC(NDS)-0833, 2021). A site's number counts its element's sites in the structure's order.", "At Au1 the isomer shift comes out as +1.44 mm/s.", "At Au1, a coarser mesh of k-points changes the quadrupole splitting by 0.08 mm/s.", "At Au2 the isomer shift comes out as +0.49 mm/s.", "At Au2, a coarser mesh of k-points changes the quadrupole splitting by 0.09 mm/s.", "At Au3 the isomer shift comes out as +1.11 mm/s.", "At Au3, a coarser mesh of k-points changes the quadrupole splitting by 0.05 mm/s.", "By Löwdin's projections in the DFT code, Au1's d orbitals hold 9.73 electrons, and dxy + dx²−y² − (dxz + dyz)/2 − dz² is 0.00, with z along the axis of Vzz; Au2's d orbitals hold 9.75 electrons, and dxy + dx²−y² − (dxz + dyz)/2 − dz² is −0.01, with z along the axis of Vzz; Au3's d orbitals hold 9.74 electrons, and dxy + dx²−y² − (dxz + dyz)/2 − dz² is 0.00, with z along the axis of Vzz. These counts move charge from anions to cations, so they compare only between sites with like neighbours, and to about 0.03 electron. A positive imbalance makes Vzz more positive, but uneven p orbitals, which aren't counted, often outweigh it.", "The isomer shift is against a source in Pt, from the density at the nucleus by a straight line that is fitted to the measured shifts of 12 sites. It misses those by nearly a fifth of their range, so the shift isn't given as a value."]}, "run_times": {"this_property": ["r²SCAN single point with electric field gradients (11 atoms, 864 k-points): 3.0 min on 4 vCPUs (Intel Xeon).", "r²SCAN single point with electric field gradients on a coarser k-mesh as a check (11 atoms, 384 k-points): 68 s on 4 vCPUs (Intel Xeon).", "r²SCAN single point (11 atoms, 384 k-points): 32 s on 4 vCPUs (AMD EPYC).", "Together these used 19 vCPU-minutes."]}}